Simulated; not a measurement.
{"formula": "RuPdIn2", "space_group": "P4/mmm", "property": "orbital make-up of the electronic states", "method": {"name": "r²SCAN, with Löwdin's projections of the states", "program": "our DFT code", "known_error": "In our tests on 61 crystals, our DFT code and VASP agreed within 0.05 eV on a centre and 1 point on a share nine times in ten, but another choice of orbitals often changes a share by 10 to 60% of itself, and typically moves a centre by 0.1 eV, or by 0.3 for an early metal's d and 0.7 for a metal's p."}, "notes": ["Our DFT code projects the states on free atoms' orbitals, made orthogonal by Löwdin's method, and our own script averages over energy, so counts and shares are approximate.", "A shell's centre is the mean energy of the middle 80% of its filled states, over all its element's atoms, and its marks are the means around their 10% and 90% points. Its count includes its share of the bonds, so a formally empty shell has one too.", "Energies are from the Fermi level, and states are counted down to −12 eV, or −17 for In 5s and In 5p. A shell may have gaps between its marks, so its centre is a mean and needn't be a level. Weight in a distant band can pull a mark far out, and the centre too.", "Densities of states are of both spins, and are converged to about 5%, except beside narrow peaks and in dips. Those at the Fermi level are averaged over about 0.1 eV, so beside a steep edge they take in its tail.", "The rest of the states lies in shells that aren't named, such as most elements' outer s, or in no orbital, as between the atoms. Most metals' empty p shells aren't projected on, so their neighbours' counts and shares take in part of that weight.", "These states are calculated without spin–orbit coupling, which would split In 5p."], "structure": {"cell": {"a": 3.262, "c": 6.338}, "sites": [["Ru", "1a", 0, 0, 0], ["Pd", "1b", 0, 0, 0.5], ["In", "2h", 0.5, 0.5, 0.242]], "relaxed_in": "r²SCAN", "starting_structure": "a calculated one from the Alexandria database"}, "values": {"filled_shells": {"Ru 4d": {"electrons_per_atom": 7.6, "centre_eV": -1.91, "lower_mark_eV": -4.3, "upper_mark_eV": -0.7}, "Pd 4d": {"electrons_per_atom": 9.4, "centre_eV": -3.46, "lower_mark_eV": -5.0, "upper_mark_eV": -2.0}, "In 5s": {"electrons_per_atom": 0.9, "centre_eV": -6.85, "lower_mark_eV": -9.1, "upper_mark_eV": -3.7}, "In 5p": {"electrons_per_atom": 2.0, "centre_eV": -3.96, "lower_mark_eV": -7.7, "upper_mark_eV": -1.1}}, "states_at_the_fermi_level_per_eV_per_atom": 0.24, "mean_states_per_eV_per_atom_in_ranges_from_the_fermi_level": {"−1.5 to 0 eV": 0.77, "−0.3 to 0 eV": 0.26, "0 to 0.3 eV": 0.25, "0 to 1.5 eV": 0.42}, "shares_at_the_fermi_level_percent": {"Ru 4d": 39, "In 5p": 33, "Pd 4d": 15, "In 5s": 4, "the rest": 9}, "states_at_the_fermi_level_per_eV_per_atom_of_its_element": {"Ru 4d": 0.38, "Pd 4d": 0.14, "In 5s": 0.02, "In 5p": 0.16}}, "ground_state": {"method": "r²SCAN", "program": "our DFT code", "energy_above_hull_meV_per_atom": 68, "magnetic_order": "none"}, "notes_on_the_results": {"notes": ["Within 1.5 eV of the Fermi level the density of states, per eV and atom and averaged over about 0.1 eV, is highest (1.47) at −1.25 eV. It stays above half of that from −1.53 to −0.73 eV, which reaches beyond those 1.5 eV. Within 1.5 eV of the Fermi level it is lowest (0.24) at the Fermi level."]}, "run_times": {"this_property": ["Our DFT code, r²SCAN single point with density of states (4 atoms, 726 k-points, 4,400-point k-mesh for the density of states): 34 s on 4 vCPUs (Intel Xeon)."]}}